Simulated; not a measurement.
{"title": "W dissolved in hexagonal VN", "series": ["Guests in hexagonal VN, between the sites", "Guests in hexagonal VN, on the V site", "W in conducting nitrides, between the sites", "W in conducting nitrides, on a metal's site"], "method": "Plane-wave PAW DFT in our DFT code, in a neutral periodic cell of the ideal crystal, of fixed size, at 0 K, with no zero-point energy or spin–orbit coupling. The learned potential PET-OMat-S 1.0 proposed starting structures, and gives none of the values. r²SCAN relaxed them with quicker settings: a 2×2×2 k-mesh, a smearing of 0.2 eV, coarser grids, larger cores for a host's late metals, and plane waves that fade out around 390 eV. r²SCAN's energies are single points at those structures, on a 6×6×6 mesh (interpolated from a coarser one) with that cutoff at 510 eV and a search for lower electronic and magnetic states, and are extrapolated from a smearing of 0.1 eV to none. PBEsol, RPBE and optB86b-vdW gave single points on the coarse mesh, with spin only where r²SCAN has moments and with those structures stretched to each one's own lattice, and take r²SCAN's correction for the mesh.", "definitions": "A solution energy is that of putting one guest atom in the crystal, and is positive where that costs energy. The guest comes from body-centred cubic W. A removed host atom goes to a reservoir at either of two limits. Each is where the host meets that pure element (body-centred cubic V; N₂ gas) or, if that comes first, where the other element's vacancies cost nothing. Each method has its own limits, which are named as in r²SCAN. These are outer bounds, which ignore antisites, the host's other compounds and any that the guest would form. A relaxation volume is by how much the defect would swell the crystal at a fixed shape (which the bulk modulus also assumes), from the cell's pressure. The strain energy is roughly what that swelling would take off the solution energy, and hasn't been taken off. A route's highest saddle includes the making of any vacancy, and so is its activation energy in equilibrium, along its easiest direction. Routes and sites that aren't listed aren't compared, and may be lower.", "known_errors": "These solution energies haven't been checked against measurements. In compounds, activation energies were on average 51% off the measured ones, and 9 of 10 were too high. That misses our mark for the values. In tests, a final mesh 1.6 times as dense moved 9 solution energies by 0.03 eV on average (0.9% of their size, and 0.06 eV at most). Cells of twice the size moved 15 solution energies by 0.05 eV on average (1.4% of their size, and 0.19 eV at most). VASP in our DFT code's place moved 9 solution energies by 0.01 eV on average (0.3% of their size, and 0.03 eV at most).", "host": {"name": "hexagonal VN", "structure": "WC type", "space_group": "P-6m2 (187)", "r²SCAN lattice constants, Å": [2.728, 2.728, 2.633], "r²SCAN bulk modulus, GPa": 359, "supercell": "128 sites, at least 10.53 Å from their images", "formation energy, eV per atom": {"r²SCAN": -1.35, "PBEsol": -1.38, "RPBE": -0.97, "optB86b-vdW": -1.37}, "r²SCAN mean Bader charges, e": {"V": 1.49, "N": -1.49}, "r²SCAN chemical potentials, in eV from the pure elements'": {"V-rich": {"V": 0.0, "N": -2.71}, "N-rich": {"V": -2.71, "N": 0.0}}}, "sites": {"on the V site": {"solution energy, eV": {"against pure V": {"r²SCAN": 1.34, "PBEsol": 1.24, "RPBE": 1.19, "optB86b-vdW": 1.24}, "V-rich": {"r²SCAN": 1.34, "PBEsol": 1.24, "RPBE": 1.19, "optB86b-vdW": 1.24}, "N-rich": {"r²SCAN": -1.37, "PBEsol": -1.51, "RPBE": -0.75, "optB86b-vdW": -1.5}}, "agreement": "r²SCAN, PBEsol, RPBE and optB86b-vdW put its value against pure V from 1.19 to 1.34 eV, a spread of 11% of r²SCAN's value.", "in r²SCAN": {"guest's nearest atoms' distances, Å": {"N": [2.08, 2.08, 2.08, 2.08, 2.08, 2.08], "V": [2.67, 2.67]}, "guest's Bader charge, e": 1.68, "guest's Bader volume, Å³": 10.8, "guest's moment, μB": 0.0, "relaxation volume, Å³": 3.6, "those distances in the perfect crystal, Å": {"N": [2.05, 2.05, 2.05, 2.05, 2.05, 2.05], "V": [2.63, 2.63]}, "guest's distance from the site, Å": 0.0, "largest move of a host atom, Å": 0.03, "strain energy of the fixed cell, eV": 0.01, "atoms around the guest (x y z from it, Å)": "N 1.38 -0.80 -1.33; N -1.38 -0.80 -1.33; N 1.38 -0.80 1.33; N -1.38 -0.80 1.33; N 0.00 1.59 -1.33; N 0.00 1.59 1.33; V 0.00 0.00 -2.67; V 0.00 0.00 2.67; V -2.75 0.00 0.00; V -1.38 2.38 0.00; V -1.37 -2.38 0.00; V 2.75 0.00 0.00; V 1.38 2.38 0.00; V 1.37 -2.38 0.00; N 0.00 -3.16 -1.32; N 2.73 1.58 -1.32; N 0.00 -3.16 1.32; N 2.73 1.58 1.32; N -2.73 1.58 -1.32; N -2.73 1.58 1.32"}}, "added, as an interstitial": {"solution energy, eV": {"r²SCAN": 10.79, "PBEsol": 10.7, "RPBE": 10.1, "optB86b-vdW": 10.41}, "agreement": "r²SCAN, PBEsol, RPBE and optB86b-vdW put it from 10.10 to 10.79 eV, a spread of 6% of r²SCAN's value.", "in r²SCAN": {"form": "The guest is on a site of V, 0.05 Å from its centre. An atom of V (2.9 Å from the guest) lies off the sites, 1.67 Å from an atom of N.", "guest's nearest atoms' distances, Å": {"N": [2.06, 2.09, 2.09, 2.09, 2.1, 2.1], "V": [2.67]}, "guest's Bader charge, e": 1.67, "guest's Bader volume, Å³": 11.2, "guest's moment, μB": 0.0, "relaxation volume, Å³": 22.7, "atoms around the guest (x y z from it, Å)": "N 0.00 1.14 -1.71; N 1.38 -0.81 1.35; N -1.38 -0.81 1.35; N 0.00 1.60 1.34; N 1.40 -0.87 -1.30; N -1.40 -0.87 -1.30; V 0.00 -0.01 2.67; V 2.76 -0.03 0.03; V -2.76 -0.03 0.03; V -1.37 -2.39 0.03; V 1.37 -2.40 0.03; V 0.00 -0.23 -2.76; V 0.00 2.69 -1.07; V -1.67 2.44 0.20; V 1.67 2.44 0.20; N -2.78 1.55 -1.29; N 2.78 1.55 -1.29; N 0.00 -3.19 -1.29; N 0.00 -3.17 1.36; N 2.81 1.50 1.43; N -2.81 1.50 1.43", "strain energy of the fixed cell, eV": 0.53}}}, "compared": {"V-rich": {"lowest of these sites": {"r²SCAN": "V site", "PBEsol": "V site", "RPBE": "V site", "optB86b-vdW": "V site"}, "each route's highest saddle over the guest on its lowest site, eV": {"by V vacancies": {"r²SCAN": 7.97, "PBEsol": 7.92, "RPBE": 6.93, "optB86b-vdW": 7.77}}}, "N-rich": {"lowest of these sites": {"r²SCAN": "V site", "PBEsol": "V site", "RPBE": "V site", "optB86b-vdW": "V site"}, "each route's highest saddle over the guest on its lowest site, eV": {"by V vacancies": {"r²SCAN": 5.26, "PBEsol": 5.16, "RPBE": 4.98, "optB86b-vdW": 5.04}}}}, "run_times": ["r²SCAN relaxation of the perfect supercell, in our DFT code (128 atoms): 50 s on 16 vCPUs (AMD EPYC).", "r²SCAN single points at the full cutoff, on the fine mesh with a search for lower electronic states, and on the coarse mesh, in our DFT code, 5 runs (128 to 129 atoms): 379 to 1,242 s each on 32 vCPUs (AMD EPYC, Intel Xeon).", "single points in PBEsol, RPBE, optB86b-vdW, in our DFT code, 3 runs (128 to 129 atoms): 97 to 1,389 s each on 8 vCPUs (AMD EPYC, Intel Xeon).", "relaxations of a reference crystal or molecule in each functional, in our DFT code, 8 runs (1 to 2 atoms): 8 to 26 s each on 8 vCPUs (AMD EPYC).", "a search for single sites' forms with the learned potential PET-OMat-S 1.0, which only proposes structures (128 atoms): 92 s on 4 vCPUs (AMD EPYC).", "r²SCAN relaxations of one site, in our DFT code (128 atoms): 193 s on 8 vCPUs (Intel Xeon).", "a search for forms and paths with the learned potential PET-OMat-S 1.0, which only proposes structures (129 atoms): 4,041 s on 8 vCPUs (AMD EPYC).", "a stretch of the search for the lowest path, which is many r²SCAN relaxations and elastic bands, in our DFT code, 7 runs (129 atoms): 927 to 10,461 s each on 16 vCPUs (AMD EPYC, Intel Xeon)."]}